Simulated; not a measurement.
{"formula": "LiHgBr3", "space_group": "Cmc2_1", "property": "orbital make-up of the electronic states", "method": {"name": "r²SCAN+rVV10, with Löwdin's projections of the states", "program": "our DFT code", "known_error": "In our tests on 61 crystals, our DFT code and VASP agreed within 0.05 eV on a centre and 1 point on a share nine times in ten, but another choice of orbitals often changes a share by 10 to 60% of itself, and typically moves a centre by 0.1 eV, or by 0.3 for an early metal's d and 0.7 for a metal's p."}, "notes": ["Our DFT code projects the states on free atoms' orbitals, made orthogonal by Löwdin's method, and our own script averages over energy, so counts and shares are approximate.", "A shell's centre is the mean energy of the middle 80% of its filled states, over all its element's atoms, and its marks are the means around their 10% and 90% points. Its count includes its share of the bonds, so a formally empty shell has one too.", "Energies are from the valence-band top, and states are counted down to −17 eV. A shell may have gaps between its marks, so its centre is a mean and needn't be a level. Weight in a distant band can pull a mark far out, and the centre too.", "The shares of the highest filled and the lowest empty state are means over any states that are degenerate with them. Those within 0.3 eV can differ, since a flatter band nearby can outweigh that state.", "These states are calculated without spin–orbit coupling, which would split Br 4p and Hg 5d.", "The remaining notes are on the crystal's structure and ground state.", "The gap of a halide in r²SCAN+rVV10 is typically 25 to 35% too narrow, by our tests."], "caution": "Some of these results are doubtful; see the notes after them.", "values": {"filled_shells": {"Hg 5d": {"electrons_per_atom": 10.0, "centre_eV": -5.61, "lower_mark_eV": -6.0, "upper_mark_eV": -4.2}, "Br 4p": {"electrons_per_atom": 5.6, "centre_eV": -1.47, "lower_mark_eV": -3.7, "upper_mark_eV": -0.4}}, "shares_within_0.3_eV_of_the_valence_band_top_percent": {"Br 4p": 93, "Hg 5d": 6, "the rest": 1}, "shares_within_0.3_eV_of_the_conduction_band_bottom_percent": {"Br 4p": 39, "Hg 5d": 1, "the rest": 59}, "shares_of_the_highest_filled_state_percent": {"Br 4p": 89, "Hg 5d": 8, "the rest": 2}, "shares_of_the_lowest_empty_state_percent": {"Br 4p": 36, "Hg 5d": 1, "the rest": 62}}, "structure": {"cell": {"a": 4.119, "b": 19.679, "c": 6.73}, "sites": [["Li", "4a", 0, 0.165, 0], ["Hg", "4a", 0, 0.37, 0.0323], ["Br", "4a", 0, 0.0657, 0.7218], ["Br", "4a", 0, 0.264, 0.2728], ["Br", "4a", 0, 0.4009, 0.6674]], "relaxed_in": "r²SCAN+rVV10", "starting_structure": "a calculated one from the Alexandria database"}, "ground_state": {"method": "r²SCAN+rVV10", "program": "our DFT code", "energy_above_hull_meV_per_atom": 27, "magnetic_order": "none"}, "notes_on_the_results": {"notes": ["The rest of the states lies in shells that aren't named, such as most elements' outer s, or in no orbital, as between the atoms. At the conduction-band bottom it is so large that the named shells are a poor description. Most metals' empty p shells aren't projected on, so their neighbours' counts and shares take in part of that weight."]}, "run_times": {"this_property": ["Our DFT code, r²SCAN+rVV10 single point with density of states (10 atoms, 144 k-points, 1,764-point k-mesh for the density of states): 62 s on 16 vCPUs (Intel Xeon)."]}}